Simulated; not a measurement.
{"formula": "IrPdPt", "space_group": "C2/m", "property": "orbital make-up of the electronic states", "method": {"name": "r²SCAN, with Löwdin's projections of the states", "program": "our DFT code", "known_error": "In our tests on 61 crystals, our DFT code and VASP agreed within 0.05 eV on a centre and 1 point on a share nine times in ten, but another choice of orbitals often changes a share by 10 to 60% of itself, and typically moves a centre by 0.1 eV, or by 0.3 for an early metal's d and 0.7 for a metal's p."}, "notes": ["Our DFT code projects the states on free atoms' orbitals, made orthogonal by Löwdin's method, and our own script averages over energy, so counts and shares are approximate.", "A shell's centre is the mean energy of the middle 80% of its filled states, over all its element's atoms, and its marks are the means around their 10% and 90% points. Its count includes its share of the bonds, so a formally empty shell has one too.", "Energies are from the Fermi level, and states are counted down to −12 eV. A shell may have gaps between its marks, so its centre is a mean and needn't be a level. Weight in a distant band can pull a mark far out, and the centre too.", "Densities of states are of both spins, and are converged to about 5%, except beside narrow peaks and in dips. Those at the Fermi level are averaged over about 0.1 eV, so beside a steep edge they take in its tail.", "The rest of the states lies in shells that aren't named, such as most elements' outer s, or in no orbital, as between the atoms. Most metals' empty p shells aren't projected on, so their neighbours' counts and shares take in part of that weight.", "These states are calculated without spin–orbit coupling, which would split Ir 5d and Pt 5d."], "values": {"filled_shells": {"Ir 5d": {"electrons_per_atom": 7.8, "centre_eV": -3.4, "lower_mark_eV": -6.3, "upper_mark_eV": -0.6}, "Pd 4d": {"electrons_per_atom": 9.2, "centre_eV": -3.14, "lower_mark_eV": -5.7, "upper_mark_eV": -0.8}, "Pt 5d": {"electrons_per_atom": 8.9, "centre_eV": -3.75, "lower_mark_eV": -6.2, "upper_mark_eV": -0.9}}, "states_at_the_fermi_level_per_eV_per_atom": 1.19, "mean_states_per_eV_per_atom_in_ranges_from_the_fermi_level": {"−1.5 to 0 eV": 1.18, "−0.3 to 0 eV": 1.25, "0 to 0.3 eV": 1.36, "0 to 1.5 eV": 0.73}, "shares_at_the_fermi_level_percent": {"Ir 5d": 42, "Pt 5d": 29, "Pd 4d": 24, "the rest": 5}, "states_at_the_fermi_level_per_eV_per_atom_of_its_element": {"Ir 5d": 1.51, "Pd 4d": 0.85, "Pt 5d": 1.03}}, "structure": {"cell": {"a": 8.688, "b": 3.899, "c": 5.512, "beta": 108.63}, "sites": [["Ir", "4i", 0.1644, 0, 0.0721], ["Pd", "4i", 0.1679, 0, 0.5815], ["Pt", "4i", 0.4979, 0, 0.2456]], "relaxed_in": "r²SCAN", "starting_structure": "a calculated one from the Alexandria database"}, "ground_state": {"method": "r²SCAN", "program": "our DFT code", "energy_above_hull_meV_per_atom": 93, "magnetic_order": "none"}, "notes_on_the_results": {"notes": ["Within 1.5 eV of the Fermi level the density of states, per eV and atom and averaged over about 0.1 eV, is highest (1.46) at +0.25 eV. Within 1.5 eV of the Fermi level it is lowest (0.28) at the upper end of that range."]}, "run_times": {"this_property": ["Our DFT code, r²SCAN single point with density of states (6 atoms, 700 k-points, 4,693-point k-mesh for the density of states): 20 s on 16 vCPUs (AMD EPYC)."]}}